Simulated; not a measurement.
{"formula": "LaSc2Ag2In2", "space_group": "R-3m", "property": "plasma frequency and Fermi velocity", "method": {"name": "r²SCAN", "program": "The DFT code and BoltzTraP2 26.3.1", "known_error": "In our tests on 28 metals, its plasma frequencies missed the measured ones by 13% in the median and were mostly too high, most of all in the magnets Fe and FeSn, at 1.7 and 2.6 times the measured."}, "notes": ["BoltzTraP2 interpolated the bands from 1008 irreducible k-points. The sums over the Fermi surface are at 300 K, without spin–orbit coupling. The plasma frequency is Drude's, unscreened. All electrons are taken to have one mean free path λ, which isn't calculated. Correlations that make electrons heavier are left out."], "values": {"plasma_frequency_eV": 1.9, "rms_fermi_velocity_1e5_m_per_s": 2.29, "resistivity_times_mean_free_path_1e-16_ohm_m2": 34.2, "lowest_plasma_frequency_eV": 1.81, "highest_plasma_frequency_eV": 1.94, "resistivity_times_mean_free_path_along_best_axis_1e-16_ohm_m2": 31.5, "resistivity_times_mean_free_path_along_worst_axis_1e-16_ohm_m2": 41.5}, "structure": {"cell": {"a": 4.737, "c": 26.227}, "sites": [["La", "3a", 0, 0, 0], ["Sc", "6c", 0, 0, 0.137], ["Ag", "6c", 0, 0, 0.4419], ["In", "6c", 0, 0, 0.2548]], "relaxed_in": "r²SCAN", "starting_structure": "a calculated one from the Alexandria database"}, "ground_state": {"method": "r²SCAN", "program": "dft", "energy_above_hull_meV_per_atom": 79, "magnetic_order": "none"}, "notes_on_the_results": {"notes": ["The plasma frequency is 1.94 eV in the ab plane and 1.81 along c, with a root mean square of 1.90. On their own k-mesh, these sums have 0.64 states per eV and atom at the Fermi level.", "The resistivity times λ is 31.5 × 10⁻¹⁶ Ω m² in the ab plane and 41.5 along c, with a harmonic mean of 34.2."]}, "run_times": {"this_property": ["r²SCAN single point with band energies, 2 runs (7 atoms, 338 k-points): 31 s (bands at 58 k-points) and 45 s (bands at 144 k-points) on 4 vCPUs (Intel Xeon).", "r²SCAN single point with band energies, 5 runs (7 atoms, 338 k-points): from 9 s to 33 s (both of those: bands at 320 k-points) on 16 vCPUs, summing to 98 s.", "BoltzTraP2, band interpolation and Boltzmann transport, 4 runs (7 atoms, 7 bands): from 2 s (58 irreducible k-points) to 10 s (1,008 irreducible k-points) on 4 vCPUs (Intel Xeon), summing to 18 s.", "Together these used 32 vCPU-minutes."]}}